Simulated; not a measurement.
{"formula": "Ag3ScF6", "space_group": "P6_322", "property": "Bader charges", "method": {"name": "r²SCAN, with Bader's analysis of the density", "program": "our DFT code", "known_error": "In our tests on over 100 crystals, our DFT code's and VASP's mean charges of an element differed by 0.01 e in the median, and by about 0.3 e at most, in perchlorates, where our DFT code's match a calculation with all the electrons."}, "notes": ["A Bader charge is not an oxidation state: in a salt it's usually smaller, and in an alloy it also counts how the atoms share the space.", "Our own script averages the atoms' charges, and gives any maximum of the density on a bond between two like atoms of a non-metal or metalloid to those atoms.", "The remaining notes are on the crystal's structure and ground state.", "r²SCAN puts Cu's and Ag's filled d levels too high, so such a compound's gap is typically 1 to 2 eV too narrow, and can close."], "values": {"mean_charges_e": {"Ag": 0.78, "Sc": 2.24, "F": -0.76}, "mean_basin_volumes_Å3": {"Ag": 19.2, "Sc": 8.2, "F": 14.4}}, "structure": {"cell": {"a": 5.696, "c": 10.866}, "sites": [["Ag", "2a", 0, 0, 0], ["Ag", "4f", "1/3", "2/3", 0.5541], ["Sc", "2c", "1/3", "2/3", 0.25], ["F", "12i", 0.0649, 0.3748, 0.1363]], "relaxed_in": "r²SCAN", "starting_structure": "a calculated one from the Alexandria database"}, "ground_state": {"method": "r²SCAN", "program": "our DFT code", "energy_above_hull_meV_per_atom": 45, "magnetic_order": "none"}, "run_times": {"this_property": ["Our DFT code, r²SCAN single point with Bader charges (20 atoms, 196 k-points): 31 s on 4 vCPUs (AMD EPYC)."]}}